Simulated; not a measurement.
{"formula": "SrNiAuGa2", "space_group": "P4/nmm", "property": "electric field gradients and quadrupole couplings", "method": {"name": "r²SCAN", "program": "our DFT code", "known_error": "These runs use's own PAW data, which differ from the ground state's."}, "notes": ["The gradients are for atoms at rest. Vzz is the tensor's principal value of largest size. A coupling is the size of eQVzz/h, for the isotope's tabulated quadrupole moment Q (Stone, IAEA, INDC(NDS)-0833, 2021). A site's number counts its element's sites in the structure's order.", "Spin–orbit coupling is left out, which can move the gradients at and beside Au. In our tests it moved some heavy elements' by next to nothing, and Bi's in Bi₂Se₃ by over half."], "caution": "Some of these results are doubtful; see the notes after them.", "values": {"sites": {"Sr": {"Vzz_1e21_V_per_m2": 0.69, "asymmetry": 0.0, "isotope": "87Sr", "quadrupole_coupling_size_MHz": 5.1, "highest_NQR_line_MHz": 0.85}, "Ni": {"Vzz_1e21_V_per_m2": 1.3, "asymmetry": 0.0, "isotope": "61Ni", "quadrupole_coupling_size_MHz": 5.08, "highest_NQR_line_MHz": 2.54}, "Au": {"Vzz_1e21_V_per_m2": -4.19, "asymmetry": 0.0, "Vzz_axis": "along c (towards a neighbouring Ga)", "isotope": "197Au", "quadrupole_coupling_size_MHz": 55.4, "highest_NQR_line_MHz": 27.7}, "Ga1": {"Vzz_1e21_V_per_m2": -4.04, "asymmetry": 0.0, "isotope": "69Ga", "quadrupole_coupling_size_MHz": 16.7, "highest_NQR_line_MHz": 8.35}, "Ga2": {"Vzz_1e21_V_per_m2": 1.74, "asymmetry": 0.0, "isotope": "69Ga", "quadrupole_coupling_size_MHz": 7.19, "highest_NQR_line_MHz": 3.59}}}, "structure": {"origin_choice": 2, "cell": {"a": 4.338, "c": 10.404}, "sites": [["Sr", "2c", 0.25, 0.25, 0.2347], ["Ni", "2a", 0.75, 0.25, 0], ["Au", "2c", 0.25, 0.25, 0.6447], ["Ga", "2b", 0.75, 0.25, 0.5], ["Ga", "2c", 0.25, 0.25, 0.9031]], "relaxed_in": "r²SCAN", "starting_structure": "a calculated one from the Open Quantum Materials Database"}, "ground_state": {"method": "r²SCAN", "program": "our DFT code", "energy_above_hull_meV_per_atom": 68, "magnetic_order": "none"}, "notes_on_the_results": {"notes": ["By Löwdin's projections in our DFT code, Au's d orbitals hold 9.57 electrons, and dxy + dx²−y² − (dxz + dyz)/2 − dz² is −0.01, with z along the axis of Vzz. These counts move charge from anions to cations, so they compare only between sites with like neighbours, and to about 0.03 electron. A positive imbalance makes Vzz more positive, but uneven p orbitals, which aren't counted, often outweigh it.", "The gradient at Au is less sure than the known error says. Those of linear gold(I) were 11 to 38% too small, and those of square-planar gold(III) up to 1.9 mm/s off, most of all where the measured one is near zero.", "The gradient at Ni is less sure than the known error says. In our repeats of gradients over 0.3 × 10²¹ V/m² that passed our other checks, our DFT code's and VASP's sizes differed by over a quarter at 17 of 48 sites of Ni, against 4% of the sites of most other elements.", "At Sr, Ni, Ga1 and Ga2, a coarser mesh of k-points may change the gradient by up to a quarter, or by 0.04 × 10²¹ V/m² where it is small."]}, "run_times": {"this_property": ["Our DFT code, r²SCAN single point with electric field gradients (10 atoms, 2,000 k-points): 84 s on 4 vCPUs (Intel Xeon).", "Our DFT code, r²SCAN single point with electric field gradients on a coarser k-mesh as a check (10 atoms, 968 k-points): 52 s on 4 vCPUs (Intel Xeon).", "Our DFT code, r²SCAN single point (10 atoms, 432 k-points): 30 s on 4 vCPUs (AMD EPYC).", "Together these used 11 vCPU-minutes."]}}